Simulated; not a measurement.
{"material": "Ti(0001) on CaF₂(110) (fluorite structure)", "family": "metal films on oxides and halides", "design": {"metal": "Ti(0001)", "substrate": "CaF2(110)"}, "interface": "Ti(0001) on CaF₂(110) (fluorite structure)", "metal_structure": "hcp", "model": "A clean film on a clean face, at 0 K. It is strained to a common cell with at least six of its atoms to a layer, and never to a smaller one or a multiple of that, even where the two lattices match, so it usually meets the face at many different sites. The work of adhesion is the work to part them, or twice the metal's surface energy if that is less. The contact angle follows from it by the Young–Dupré equation.", "method": "r²SCAN+rVV10 with PAW at 450 eV, in the DFT code. The learned potential PET-MAD searched for the face's reconstruction and the film's placing, and DFT relaxed the lowest that it found, with the ceramic's lower half held and the film's outer layers rigid. There is no dipole correction. Each material's crystal and surface energy, and an insulator's band edges, were calculated once beforehand, and aren't among this design's timed runs.", "check_against_measurements": {"summary": "The work of adhesion was compared with published wetting, mostly read at second hand (Harding 1970, Ogino 1973, Li 1992, Gladkikh 2015, and others). Nearly all is of liquid drops, whose works were divided by 0.78, the median ratio of the liquids' measured tensions to the calculated surface energies. On 46 pairs, changes were 0.73 J/m² off, against 0.84 for predicting none, but changes of substrate alone were no better than predicting none, and Fe, Co and Ni on silica came out about 1 J/m² too low. So the least change is supported only for a change of metal. A single contact angle, fitted to all pairs, does better, at 0.60. Pairs that reacted in the laboratory were left out, though some are allowed here, such as Ti on MgO. The angle was not scored, and the height and the barrier are unchecked. Three pairs that were found later, on Y₂O₃ and BaTiO₃, were missed by 0.4 to 0.6 J/m², and leave those figures nearly as they are. Only 16 of the listed crystals were compared, so the rest are unchecked, as are films of Sb, Bi and compounds.", "properties": {"work of adhesion": {"bar": "missed, with an error in a change of 0.73 J/m² where at most 0.45 was allowed, and 73% of signs right where 80% were needed", "least_change_taken_as_resolved": "0.8 J/m²"}}, "failed": {"a work of adhesion's change between two substrates": "an error in a change of 0.68 J/m², against a bar of 0.45 and 0.60 for predicting no change"}}, "work_of_adhesion_J_per_m2": 0.94, "work_to_part_J_per_m2": 0.94, "work_to_part_before_sides_relax_J_per_m2": 1.83, "work_to_part_by_PET_MAD_J_per_m2": 1.05, "given_back_as_sides_relax_J_per_m2": {"film": 0.31, "ceramic": 0.59}, "contact_angle_degrees": 128, "metal_surface_energy_J_per_m2": 2.4, "ceramic_surface_energy_mean_of_both_faces_J_per_m2": 0.86, "first_layer_above_highest_ceramic_atom_angstrom": 2.21, "first_layer_to_nearest_ceramic_atom": {"Ti–F": {"least_angstrom": 2.01, "mean_angstrom": 2.85, "film_atoms": 11, "film_atoms_near_the_least": 6, "near_means_within_angstrom": 0.35}, "Ti–Ca": {"least_angstrom": 3.15, "mean_angstrom": 3.36, "film_atoms": 11, "film_atoms_near_the_least": 10, "near_means_within_angstrom": 0.35}}, "in_the_top_angstrom_of_a_cell_of_the_bare_face": "2 F and 1 Ca", "area_angstrom2": 83.0, "film_principal_strains": [0.0408, -0.0239], "angle_as_laid_between_film_shortest_in_plane_bond_and_face_shortest_repeat_degrees": 19.5, "k_mesh": [3, 3, 1], "electron_barrier_with_HSE06_edges_eV": 2.74, "ceramic_HSE06_gap_on_its_mesh_eV": 9.53, "barrier_range_over_the_middle_atoms_eV": 0.83, "barrier_definition": "The bulk's HSE06 conduction edge, lined up on the electrostatic potential at the slab's middle atoms, less the slab's r²SCAN+rVV10 Fermi level. The range is the span of those atoms' line-ups. That span is between single sites of a thin, relaxed slab, and isn't the mean's error. In 173 test designs the innermost atoms alone moved the mean by at most about 0.25 eV.", "bulk_HSE06_and_r2SCAN_edges_seconds_on_16_CPUs": 4, "structure_relaxed_by_PET_MAD": {"cell_angstrom": [[7.66, 0.0, 0.0], [0.0, 10.832, 0.0], [0.0, 0.0, 28.423]], "elements": ["F", "F", "F", "F", "F", "F", "F", "F", "Ca", "Ca", "Ca", "Ca", "F", "F", "F", "F", "F", "F", "F", "F", "Ca", "Ca", "Ca", "Ca", "F", "F", "F", "F", "F", "F", "F", "F", "Ca", "Ca", "Ca", "Ca", "F", "F", "F", "F", "F", "F", "F", "F", "Ca", "Ca", "Ca", "Ca", "F", "F", "F", "F", "F", "F", "F", "F", "Ca", "Ca", "Ca", "Ca", "Ti", "Ti", "Ti", "Ti", "Ti", "Ti", "Ti", "Ti", "Ti", "Ti", "Ti", "Ti", "Ti", "Ti", "Ti", "Ti", "Ti", "Ti", "Ti", "Ti", "Ti", "Ti", "Ti", "Ti", "Ti", "Ti", "Ti", "Ti", "Ti", "Ti", "Ti", "Ti", "Ti", "Ti", "Ti", "Ti", "Ti", "Ti", "Ti", "Ti", "Ti", "Ti", "Ti", "Ti"], "positions_angstrom": [[1.915, 4.127, 5.501], [1.915, 9.543, 5.501], [5.745, 4.127, 5.501], [5.745, 9.543, 5.501], [1.915, 1.294, 5.5], [1.915, 6.711, 5.5], [5.744, 1.294, 5.5], [5.744, 6.711, 5.5], [7.659, 0.002, 5.657], [7.659, 5.419, 5.657], [3.83, 0.002, 5.657], [3.83, 5.419, 5.657], [7.659, 1.362, 7.443], [7.659, 6.778, 7.443], [3.83, 1.362, 7.443], [3.83, 6.778, 7.443], [7.66, 4.058, 7.443], [7.66, 9.474, 7.443], [3.83, 4.058, 7.443], [3.83, 9.474, 7.443], [1.915, 2.71, 7.361], [1.915, 8.126, 7.361], [5.745, 2.71, 7.361], [5.745, 8.126, 7.361], [1.915, 4.062, 9.341], [1.915, 9.478, 9.341], [5.745, 4.062, 9.341], [5.745, 9.478, 9.341], [1.915, 1.354, 9.341], [1.915, 6.77, 9.341], [5.745, 1.354, 9.341], [5.745, 6.77, 9.341], [0.0, 0.0, 9.342], [0.0, 5.416, 9.342], [3.83, 0.0, 9.342], [3.83, 5.416, 9.342], [7.8, 1.403, 11.269], [7.632, 6.772, 11.351], [3.718, 1.326, 11.274], [3.811, 6.802, 11.462], [7.529, 4.028, 11.251], [7.696, 9.494, 11.359], [3.912, 4.093, 11.296], [3.858, 9.432, 11.451], [1.952, 2.765, 11.18], [1.893, 8.116, 11.218], [5.701, 2.648, 11.189], [5.777, 8.136, 11.215], [1.866, 4.209, 12.949], [1.885, 9.746, 13.683], [5.535, 3.728, 13.488], [6.279, 9.277, 13.673], [2.153, 1.607, 13.511], [1.569, 6.903, 13.594], [5.756, 1.068, 12.836], [5.774, 6.443, 13.658], [7.736, 0.198, 13.152], [7.605, 5.252, 13.097], [3.87, 0.042, 13.214], [3.719, 5.354, 13.263], [9.05, 6.976, 15.637], [5.907, 6.075, 15.745], [11.008, 5.087, 16.439], [9.42, 9.996, 15.8], [6.513, 9.324, 15.675], [11.698, 8.114, 16.216], [10.039, 12.881, 15.535], [7.474, 12.05, 16.307], [12.199, 11.309, 16.345], [8.154, 15.115, 16.199], [5.43, 14.122, 15.51], [9.829, 8.384, 18.166], [7.025, 7.444, 17.951], [12.03, 6.566, 18.383], [10.286, 11.349, 18.173], [7.709, 10.254, 18.234], [4.976, 9.422, 18.294], [11.258, 14.02, 18.155], [8.553, 13.513, 18.313], [5.764, 12.467, 18.371], [9.064, 5.56, 18.316], [6.193, 15.308, 18.128], [8.804, 7.178, 20.61], [6.019, 6.194, 20.61], [10.893, 5.209, 20.61], [9.5, 10.132, 20.61], [6.715, 9.148, 20.61], [11.589, 8.163, 20.61], [10.197, 13.087, 20.61], [7.412, 12.102, 20.61], [12.286, 11.117, 20.61], [8.108, 15.056, 20.61], [5.322, 14.072, 20.61], [9.965, 8.491, 22.923], [7.179, 7.506, 22.923], [12.054, 6.522, 22.923], [10.661, 11.446, 22.923], [7.876, 10.461, 22.923], [5.09, 9.476, 22.923], [11.357, 14.4, 22.923], [8.572, 13.415, 22.923], [5.787, 12.43, 22.923], [9.268, 5.537, 22.923], [6.483, 15.384, 22.923]]}, "structure_relaxed_by_DFT": {"cell_angstrom": [[7.66, 0.0, 0.0], [0.0, 10.832, 0.0], [0.0, 0.0, 28.423]], "elements": ["F", "F", "F", "F", "F", "F", "F", "F", "Ca", "Ca", "Ca", "Ca", "F", "F", "F", "F", "F", "F", "F", "F", "Ca", "Ca", "Ca", "Ca", "F", "F", "F", "F", "F", "F", "F", "F", "Ca", "Ca", "Ca", "Ca", "F", "F", "F", "F", "F", "F", "F", "F", "Ca", "Ca", "Ca", "Ca", "F", "F", "F", "F", "F", "F", "F", "F", "Ca", "Ca", "Ca", "Ca", "Ti", "Ti", "Ti", "Ti", "Ti", "Ti", "Ti", "Ti", "Ti", "Ti", "Ti", "Ti", "Ti", "Ti", "Ti", "Ti", "Ti", "Ti", "Ti", "Ti", "Ti", "Ti", "Ti", "Ti", "Ti", "Ti", "Ti", "Ti", "Ti", "Ti", "Ti", "Ti", "Ti", "Ti", "Ti", "Ti", "Ti", "Ti", "Ti", "Ti", "Ti", "Ti", "Ti", "Ti"], "positions_angstrom": [[1.915, 4.127, 5.501], [1.915, 9.543, 5.501], [5.745, 4.127, 5.501], [5.745, 9.543, 5.501], [1.915, 1.294, 5.5], [1.915, 6.711, 5.5], [5.744, 1.294, 5.5], [5.744, 6.711, 5.5], [7.659, 0.002, 5.657], [7.659, 5.419, 5.657], [3.83, 0.002, 5.657], [3.83, 5.419, 5.657], [7.659, 1.362, 7.443], [7.659, 6.778, 7.443], [3.83, 1.362, 7.443], [3.83, 6.778, 7.443], [7.66, 4.058, 7.443], [7.66, 9.474, 7.443], [3.83, 4.058, 7.443], [3.83, 9.474, 7.443], [1.915, 2.71, 7.361], [1.915, 8.126, 7.361], [5.745, 2.71, 7.361], [5.745, 8.126, 7.361], [1.915, 4.062, 9.341], [1.915, 9.478, 9.341], [5.745, 4.062, 9.341], [5.745, 9.478, 9.341], [1.915, 1.354, 9.341], [1.915, 6.77, 9.341], [5.745, 1.354, 9.341], [5.745, 6.77, 9.341], [0.0, 0.0, 9.342], [0.0, 5.416, 9.342], [3.83, 0.0, 9.342], [3.83, 5.416, 9.342], [7.833, 1.436, 11.215], [7.614, 6.777, 11.292], [3.67, 1.387, 11.194], [3.834, 6.8, 11.416], [7.472, 4.024, 11.201], [7.728, 9.488, 11.257], [3.982, 4.062, 11.197], [3.81, 9.427, 11.381], [1.938, 2.789, 11.178], [1.886, 8.113, 11.355], [5.718, 2.593, 11.197], [5.791, 8.183, 11.335], [1.904, 4.508, 12.548], [1.873, 9.751, 13.484], [5.533, 3.602, 13.345], [6.508, 9.049, 13.604], [2.11, 1.715, 13.367], [1.487, 7.014, 13.541], [5.74, 0.509, 12.2], [5.76, 6.409, 13.562], [7.706, 0.166, 13.051], [7.618, 5.274, 13.041], [3.804, 0.106, 13.091], [3.813, 5.296, 13.145], [9.119, 6.923, 15.576], [5.88, 5.977, 15.692], [10.938, 4.969, 16.231], [9.484, 10.099, 15.705], [6.483, 9.315, 15.594], [11.69, 8.164, 16.083], [9.932, 12.864, 15.403], [7.346, 12.072, 16.095], [12.164, 11.306, 16.137], [8.139, 15.034, 16.08], [5.48, 14.074, 15.373], [9.764, 8.391, 17.992], [7.014, 7.449, 17.779], [11.986, 6.517, 18.146], [10.333, 11.302, 18.079], [7.706, 10.281, 18.067], [5.022, 9.479, 18.122], [11.215, 14.07, 18.093], [8.534, 13.402, 18.15], [5.718, 12.473, 18.182], [9.065, 5.558, 18.148], [6.209, 15.273, 18.036], [8.816, 7.152, 20.426], [6.031, 6.167, 20.426], [10.905, 5.183, 20.426], [9.512, 10.106, 20.426], [6.727, 9.122, 20.426], [11.601, 8.137, 20.426], [10.209, 13.061, 20.426], [7.423, 12.076, 20.426], [12.298, 11.091, 20.426], [8.12, 15.03, 20.426], [5.334, 14.046, 20.426], [9.977, 8.465, 22.74], [7.191, 7.48, 22.74], [12.066, 6.496, 22.74], [10.673, 11.419, 22.74], [7.888, 10.435, 22.74], [5.102, 9.45, 22.74], [11.369, 14.374, 22.74], [8.584, 13.389, 22.74], [5.799, 12.404, 22.74], [9.28, 5.511, 22.74], [6.495, 15.358, 22.74]]}, "notes_on_the_results": {"warnings": ["The ceramic's top, from which the height is taken, is at its highest F, and 0.42 Å above the bare face's. Of the atoms in its outer 1 Å, 6 of 8 F have risen by 0.16 to 0.42 Å, 1 of 4 Ca has risen by 0.12 Å and 2 of 8 F have sunk by 0.63 to 0.98 Å. The rest have kept their heights within 0.1 Å."]}, "run_times": ["search of a film's placings with PET-MAD (104 atoms): 113 s on 16 vCPUs (AMD EPYC).", "r²SCAN+rVV10 relaxation of a slab, 5 runs (44 to 104 atoms): 33 to 820 s each on 16 vCPUs (AMD EPYC, Intel Xeon).", "r²SCAN+rVV10 levels of a slab (104 atoms): 106 s on 16 vCPUs (Intel Xeon)."]}